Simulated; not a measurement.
{"formula": "Zr4O", "space_group": "Cmce", "property": "relaxed structure and formation energy", "method": {"name": "r²SCAN", "program": "dft", "known_error": "On compounds other than oxides and halides in our tests, it missed measured formation enthalpies by 0.06 eV per atom and volumes by 1.6% on average. Its competing phases and elements may have used any of our builds. Put on one zero, their energies agreed within 0.13 meV per atom in nine of ten, but about one magnetic run in fifty ended in another state."}, "notes": ["A learned potential took the relaxation's first steps, and DFT finished it. No distortion of lower symmetry was looked for, except any that an order of spins or orbitals brings, so the crystal may be unstable against one.", "The hull is built from a list of measured and predicted phases of these elements, in the same method. Most of those were relaxed by a learned potential and then loosely by DFT, which in a few left the potential's cell as it was.", "In our tests the cohesive energies of 22 transition metals missed by 0.4 eV per atom on average, and a compound carries its elements' errors in proportion.", "The states at the Fermi level are averaged over about 0.1 eV.", "A label such as Zr1 counts that element's sites, in the structure's order.", "The formation energy is relative to ω-Zr (lower in r²SCAN than its usual form) and O₂ molecules."], "structure": {"cell": {"a": 6.505, "b": 11.406, "c": 5.172}, "sites": [["Zr", "8e", 0.25, 0.078, 0.25], ["Zr", "8f", 0, 0.1671, 0.7507], ["O", "4a", 0, 0, 0]], "relaxed_in": "r²SCAN", "before_relaxation": {"source": "a calculated one from the Alexandria database", "space_group": "Cmce", "cell": {"a": 6.53, "b": 11.402, "c": 5.199}, "sites": [["Zr", "8e", 0.25, 0.0799, 0.25], ["Zr", "8f", 0, 0.1668, 0.7465], ["O", "4a", 0, 0, 0]]}}, "values": {"formation_energy_eV_per_atom": -1.206, "energy_above_hull_meV_per_atom": 13, "cohesive_energy_eV_per_atom": 6.33, "band_gap_eV": 0.0, "states_at_fermi_level_per_eV_per_atom": 0.6, "unenhanced_sommerfeld_coefficient_mJ_per_K2_per_mol_of_atoms": 1.41, "density_g_per_cm3": 6.59, "volume_Å3_per_atom": 19.19, "magnetic_order": "none", "dimensions_of_bonding": 3, "is_polar": false, "nearest_neighbours_Å": {"Zr–O": 2.26}, "neighbours": {"Zr1": "2 O at 2.26 Å (134° apart) and 12 Zr at 3.14 to 3.33 Å", "Zr2": "1 O at 2.30 Å and 12 Zr at 3.20 to 3.33 Å", "O": "6 Zr (4 at 2.26 and 2 at 2.30 Å) [OZr₆ octahedron]"}, "lowest_mixture_of_other_formulas": [{"formula": "Zr3O", "space_group": "R-3c", "share_of_atoms": 0.533, "formation_energy_eV_per_atom": -1.52, "structure_is_from": "the Materials Project"}, {"formula": "Zr6O", "space_group": "P-31c", "share_of_atoms": 0.467, "formation_energy_eV_per_atom": -0.875, "structure_is_by_analogy": true}], "energy_above_that_mixture_meV_per_atom": 13}, "notes_on_the_results": {"notes": ["Another structure of this formula, one from the Materials Project in space group R-3, lies 13 meV per atom below the crystal. That structure has a formation energy of −1.219 eV per atom and 19.1 Å³ per atom, and is listed with 15 atoms in its primitive cell. On its own mesh of k-points, that structure's gap is zero in r²SCAN.", "No lower state came from starting with parallel spins."]}, "run_times": {"relaxation_and_ground_state": ["The learned potential PET-MAD, first guess at the structure, which DFT may not use (10 atoms): 17 s on 4 vCPUs (AMD EPYC).", "r²SCAN single point, 5 runs (10 atoms): from 9 s (160 k-points, light settings) to 21 s (504 k-points) on 4 vCPUs (AMD EPYC), summing to 67 s.", "r²SCAN relaxation (10 atoms, 192 k-points, 6 steps): 10 s on 16 vCPUs (AMD EPYC).", "r²SCAN single point with band energies (10 atoms, 252 k-points, bands at 202 k-points): 12 s on 16 vCPUs (AMD EPYC).", "Together these used 11 vCPU-minutes."]}}